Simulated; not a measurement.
{"formula": "VCrGa", "space_group": "C2/m", "property": "electric field gradients and quadrupole couplings", "method": {"name": "r²SCAN", "program": "dft", "known_error": "In our tests on 74 crystals, none a known magnet or with a U, 83 quadrupole couplings lay typically 10% from the measured ones, but small ones can be far off, and in four salts with nearly degenerate d orbitals Fe's Mössbauer splittings were mostly 1.6 to 3 times too large."}, "notes": ["The gradients are for atoms at rest. Vzz is the tensor's principal value of largest size. A coupling is the size of eQVzz/h, for the isotope's tabulated quadrupole moment Q (Stone, IAEA, INDC(NDS)-0833, 2021).", "The gradients are those of the magnetic state, whose order, uneven filling of the orbitals or slight distortion can give a site a gradient or an asymmetry that the structure's symmetry forbids. Where it makes a site's atoms differ, the largest is given. An NQR line leaves out the hyperfine field of that order, which would split it.", "The remaining notes are on the crystal's structure and ground state.", "r²SCAN puts the magnetic metals Cr, Fe and Co too low in energy beside many of their compounds, so one that has been made can seem unstable, most of all where that element is among its competing phases.", "r²SCAN can give a metal moments that are too large, or that the real one lacks, and can choose the wrong order."], "caution": "Some of these results are doubtful; see the notes after them.", "structure": {"cell": {"a": 8.993, "b": 4.216, "c": 5.208, "beta": 125.5}, "sites": [["V", "4i", 0.1704, 0, 0.1087], ["Cr", "4i", 0.1638, 0, 0.599], ["Ga", "4i", 0.4973, 0, 0.7484]], "relaxed_in": "r²SCAN", "starting_structure": "a calculated one from the Alexandria database"}, "values": {"sites": {"V": {"Vzz_1e21_V_per_m2": -0.81, "asymmetry": 0.03, "isotope": "51V", "quadrupole_coupling_size_MHz": 1.02, "highest_NQR_line_MHz": 0.219}, "Cr": {"Vzz_1e21_V_per_m2": 1.13, "asymmetry": 0.87, "isotope": "53Cr", "quadrupole_coupling_size_MHz": 4.1, "highest_NQR_line_MHz": 2.29}, "Ga": {"Vzz_1e21_V_per_m2": 5.63, "asymmetry": 0.0, "Vzz_axis": "along c (towards a neighbouring Ga)", "isotope": "69Ga", "quadrupole_coupling_size_MHz": 23.3, "highest_NQR_line_MHz": 11.6}}}, "ground_state": {"method": "r²SCAN", "program": "dft", "energy_above_hull_meV_per_atom": 98, "magnetic_order": "antiferromagnetic"}, "notes_on_the_results": {"notes": ["By Löwdin's projections, Ga's p orbital along the axis of Vzz holds 0.76 electrons, and the two across it 0.93 each on average. These counts move charge from anions to cations, so they compare only between sites with like neighbours, and to about 0.03 electron. In our tests an imbalance of under 0.2 electron followed the gradient poorly.", "At V and Cr, a coarser mesh of k-points may change the gradient by up to a quarter, or by 0.04 × 10²¹ V/m² where it is small.", "Where the asymmetry is near 1, Vzz's sign and axis say little.", "The remaining notes are on the crystal's structure and ground state.", "The crystal lies 98 meV per atom above another structure of this formula, one from Alexandria in space group I4mm."]}, "run_times": {"this_property": ["r²SCAN single point with electric field gradients, 2 runs (12 atoms, spin-polarised): 29 s (540 k-points) and 97 s (1,120 k-points) on 16 vCPUs.", "r²SCAN single point (12 atoms, 540 k-points, spin-polarised): 19 s on 16 vCPUs (AMD EPYC).", "Together these used 39 vCPU-minutes."]}}